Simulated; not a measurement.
{"formula": "Ba2Ni2Ga", "space_group": "R-3m", "property": "one free layer's structure and bands, and the energy to peel it off the crystal", "method": {"name": "r²SCAN+rVV10", "program": "dft", "known_error": "Layers with moments or a Hubbard U are all but untested against measurement, and in our tests of r²SCAN+rVV10 on others its exfoliation energies lay within the wide scatter of measurements for three crystals and 35% under the one measurement for a fourth, and of gapless layers only graphene has been compared, whose work function it put 0.3 eV too low."}, "notes": ["Those differ slightly, which adds to the error of any difference between the runs, and can by itself fail a check.", "The layer's values leave out spin–orbit coupling.", "The free layer keeps the order of spins that it has within the crystal, and no other was tried.", "r²SCAN can give a metal moments that the real one lacks, so the layer's may be false, and so may the bands that it has with them.", "The layer was relaxed with about 14 Å of vacuum between its images, keeping its symmetry, and wasn't tested for distortions or unstable vibrations. Its cell is converged to about 0.3% by its stress, with any steps made between relaxations in fixed cells.", "The space group and the ground state are the bulk crystal's, as are the sizes of the errors in the later notes, though their warnings about the method hold for the layer too.", "The remaining notes are on the crystal's structure and ground state.", "r²SCAN+rVV10 can give a metal moments that are too large, or that the real one lacks, and can choose the wrong order."], "caution": "Some of these results are doubtful; see the notes after them.", "values": {"exfoliation_energy_meV_per_Å2": 42.0, "exfoliation_energy_meV_per_atom": 128, "layer_band_gap_eV": 0.0, "layer_states_at_fermi_level_per_eV_per_atom": 0.53, "layer_work_function_eV": 2.8, "layer_magnetic_order": "ferromagnetic", "layer_net_moment_μB_per_formula_unit": 0.37, "layer_thickness_between_outermost_nuclei_Å": 5.0, "layer_strain_when_freed_percent": 0.5, "layer_spacing_in_the_crystal_Å": 9.18, "shortest_contact_between_layers_Å": 4.03}, "structure": {"free_layer": {"layer_group_in_its_standard_setting": "p-3m1", "cell": {"a": 4.218, "b": 4.218, "gamma": 120.0}, "columns": ["element", "x", "y", "height_Å"], "atoms": [["Ba", 0.6667, 0.3333, -2.5], ["Ba", 0.3333, 0.6667, 2.5], ["Ni", 0.3333, 0.6667, -0.418], ["Ni", 0.6667, 0.3333, 0.418], ["Ga", 0.0, 0.0, 0.0]], "relaxed_in": "r²SCAN+rVV10"}, "bulk_crystal": {"cell": {"a": 4.195, "c": 27.551}, "sites": [["Ba", "6c", 0, 0, 0.4268], ["Ni", "6c", 0, 0, 0.32], ["Ga", "3a", 0, 0, 0]], "relaxed_in": "r²SCAN+rVV10", "starting_structure": "a calculated one from the Alexandria database"}}, "ground_state": {"method": "r²SCAN+rVV10", "program": "dft", "energy_above_hull_meV_per_atom": 0, "magnetic_order": "ferromagnetic", "kind_of_order_is_decided_in_this_method": false}, "notes_on_the_results": {"notes": ["The shortest contact between the crystal's layers is Ba–Ba, which may be partly a chemical bond, unlike those in the van der Waals crystals of our tests.", "The remaining notes are on the crystal's structure and ground state.", "The magnetic order is undecided, since a rougher run with opposed spins, which are slight within the atomic spheres, ended near or below parallel spins and wasn't followed up."]}, "run_times": {"this_property": ["r²SCAN+rVV10 single point, 9 runs (5 atoms, 1,352 k-points, spin-polarised): 16 to 58 s each on 16 vCPUs (AMD EPYC), summing to 4.9 min.", "r²SCAN+rVV10 single point, 3 runs (5 atoms, 169 k-points, spin-polarised, cell with vacuum): 47 to 82 s each on 4 vCPUs (AMD EPYC), summing to 3.1 min.", "r²SCAN+rVV10 relaxation in a fixed cell, 3 runs (5 atoms, 169 k-points, spin-polarised, cell with vacuum): from 47 s (3 steps) to 61 s (4 steps) on 16 vCPUs (AMD EPYC), summing to 2.6 min.", "r²SCAN+rVV10 single point with band energies (5 atoms, 169 k-points, bands at 115 k-points, spin-polarised, cell with vacuum): 39 s on 16 vCPUs (AMD EPYC).", "Together these used 2.4 vCPU-hours."]}}